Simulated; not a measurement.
{"formula": "VPt3", "space_group": "Pm-3m", "property": "plasma frequency and Fermi velocity", "method": {"name": "r²SCAN", "program": "The DFT code and BoltzTraP2 26.3.1", "known_error": "In our tests on 28 metals, its plasma frequencies missed the measured ones by 13% in the median and were mostly too high, most of all in the magnets Fe and FeSn, at 1.7 and 2.6 times the measured."}, "notes": ["BoltzTraP2 interpolated the bands from 330 irreducible k-points. The sums over the Fermi surface are at 300 K, without spin–orbit coupling. The plasma frequency is Drude's, unscreened. All electrons are taken to have one mean free path λ, which isn't calculated. Correlations that make electrons heavier are left out.", "These are the figures of the magnetic order that is given, and can change much with that order.", "The remaining notes are on the crystal's structure and ground state.", "r²SCAN can give a metal moments that are too large, or that the real one lacks, and can choose the wrong order."], "values": {"plasma_frequency_eV": 4.63, "rms_fermi_velocity_1e5_m_per_s": 3.62, "resistivity_times_mean_free_path_1e-16_ohm_m2": 9.4, "spin_polarisation_of_current_percent": 47}, "structure": {"cell": {"a": 3.899}, "sites": [["V", "1a", 0, 0, 0], ["Pt", "3c", 0, 0.5, 0.5]], "relaxed_in": "r²SCAN", "starting_structure": "a measured one from the Crystallography Open Database"}, "ground_state": {"method": "r²SCAN", "program": "dft", "energy_above_hull_meV_per_atom": 0, "magnetic_order": "ferromagnetic"}, "notes_on_the_results": {"notes": ["The mean plasma frequency is 3.97 eV for the majority spin and 2.39 eV for the minority spin, which add in squares. In these sums the two spins have 0.75 and 0.18 states per eV and atom, with root-mean-square velocities of 3.46 and 4.25 × 10⁵ m/s. With one relaxation time, the current's spin polarisation is 47%, in favour of the majority spin."]}, "run_times": {"this_property": ["r²SCAN single point with band energies, 5 runs (4 atoms, 3,456 k-points, spin-polarised): from 45 s (bands at 140 k-points) to 64 s (bands at 320 k-points) on 4 vCPUs, summing to 4.6 min.", "BoltzTraP2, band interpolation and Boltzmann transport, 3 runs (4 atoms, 16 bands): from 16 s (60 irreducible k-points) to 29 s (330 irreducible k-points) on 4 vCPUs (AMD EPYC), summing to 67 s.", "Together these used 23 vCPU-minutes."]}}